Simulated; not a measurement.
{"formula": "AlSe", "space_group": "P-6m2", "property": "second-order optical susceptibility", "method": {"name": "r²SCAN perturbation theory to third order, for the electrons at low frequency with the ions held, on the structure from r²SCAN+rVV10", "program": "The DFT code, with our own scripts for the figures over directions", "known_error": "In our tests on 17 crystals with gaps over 1.5 eV in r²SCAN, a main entry was typically 15% from the one measured with infrared light and at worst 3 times it, in NaNO₂, and small entries were far rougher."}, "notes": ["The response has local fields but no excitons, and keeps r²SCAN's own gap, which is about 1.6 eV on its k-mesh, though a mesh can miss the band edges.", "d is half of χ⁽²⁾, in Voigt's notation with x along a and z along c. Symmetry, and Kleinman's at low frequency, gives the entries that aren't listed, and all change sign in the inverted crystal.", "A powder's d is Kurtz and Perry's root mean square over orientations, which ignores phase matching. The largest d is a size, without its sign.", "A direction in square brackets is a lattice vector's.", "The remaining notes are on the crystal's structure and ground state.", "The gap in r²SCAN+rVV10 is typically 20 to 30% too narrow, by our tests."], "values": {"powder_d_pm_per_V": 10.5, "largest_d_with_pump_and_harmonic_polarised_alike_pm_per_V": 15.2, "light_polarised_for_that_d": "along [1 −1 0]", "d_pm_per_V": {"d22": -15.2}, "refractive_indices_for_light_polarised": {"across c": 2.538, "along c": 2.224}, "miller_ratio_pm_per_V": 0.087}, "structure": {"cell": {"a": 3.747, "c": 16.442}, "sites": [["Al", "2g", 0, 0, 0.0784], ["Al", "2h", "1/3", "2/3", 0.4216], ["Se", "2g", 0, 0, 0.352], ["Se", "2i", "2/3", "1/3", 0.148]], "relaxed_in": "r²SCAN+rVV10", "starting_structure": "a calculated one from the Alexandria database"}, "ground_state": {"method": "r²SCAN+rVV10", "program": "dft", "energy_above_hull_meV_per_atom": 11, "magnetic_order": "none"}, "notes_on_the_results": {"notes": ["Miller's ratio is the powder's d over the cube of the mean linear susceptibility. The run bounds its own numerical error at 0.03 pm/V in an entry of d."]}, "run_times": {"this_property": ["r²SCAN DFPT Raman tensors and χ⁽²⁾ with their ground state (8 atoms, 72 k-points, 300-point k-mesh for the density and further k-points of its own for the field's response): 50 s on 16 vCPUs (AMD EPYC)."]}}